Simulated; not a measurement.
{"formula": "PtSbP", "space_group": "P2_13", "property": "electric field gradients and quadrupole couplings", "method": {"name": "r²SCAN", "program": "dft", "known_error": "In our tests on 74 crystals, 83 quadrupole couplings of various elements lay typically 10% from the measured ones, and within 25% four times in five, though small ones can be far off."}, "notes": ["The gradients are for atoms at rest. Vzz is the tensor's principal value of largest size. A coupling is the size of eQVzz/h, for the isotope's tabulated quadrupole moment Q (Stone, IAEA, INDC(NDS)-0833, 2021).", "Spin–orbit coupling is left out, which can move the gradients at and beside Pt and Sb. In our tests it moved some heavy elements' by next to nothing, and Bi's in Bi₂Se₃ by over half."], "caution": "The crystal's structure or ground state is in some doubt; see the notes after the results.", "values": {"sites": {"Pt": {"Vzz_1e21_V_per_m2": null}, "Sb": {"Vzz_1e21_V_per_m2": 10.9, "asymmetry": 0.0, "Vzz_axis": "along ⟨111⟩ (towards a neighbouring P)", "isotope": "121Sb", "quadrupole_coupling_size_MHz": 143, "highest_NQR_line_MHz": 42.8}, "P": {"Vzz_1e21_V_per_m2": 1.49, "asymmetry": 0.0}}}, "structure": {"cell": {"a": 6.119}, "sites": [["Pt", "4a", 0.0178, 0.0178, 0.0178], ["Sb", "4a", 0.3817, 0.3817, 0.3817], ["P", "4a", 0.6184, 0.6184, 0.6184]], "relaxed_in": "r²SCAN", "starting_structure": "a calculated one from the Alexandria database"}, "ground_state": {"method": "r²SCAN", "program": "dft", "energy_above_hull_meV_per_atom": 83, "magnetic_order": "none"}, "notes_on_the_results": {"notes": ["In 10²¹ V/m², Vzz comes out as −4.07 (asymmetry 0.00) at Pt. That isn't given as a value, since it's what is left of large parts that cancel, on which our codes have disagreed.", "Among the atoms of Sb, Vzz lies along 4 different directions.", "By Löwdin's projections, Sb's p orbital along the axis of Vzz holds 0.90 electrons, and the two across it 1.13 each on average. These counts move charge from anions to cations, so they compare only between sites with like neighbours, and to about 0.03 electron. In our tests such counts followed large changes of a gradient, but not always those of about 10%.", "The remaining notes are on the crystal's structure and ground state.", "Without spin–orbit coupling, a narrow gap in r²SCAN of a compound of Sb, Te, Hg or Tl can be too wide as well as too narrow."]}, "run_times": {"this_property": ["r²SCAN single point with electric field gradients (12 atoms, 250 k-points): 9 s on 4 vCPUs (Intel Xeon).", "r²SCAN single point (12 atoms, 250 k-points): 36 s on 4 vCPUs (Intel Xeon).", "Together these used 3.0 vCPU-minutes."]}}